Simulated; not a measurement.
{"formula": "Y3Ni2PdIn3", "space_group": "P-62m", "property": "Bader charges", "method": {"name": "r²SCAN, with Bader's analysis of the density", "program": "our DFT code", "known_error": "In our tests on over 100 crystals, our DFT code's and VASP's mean charges of an element differed by 0.01 e in the median, and by about 0.3 e at most, in perchlorates, where our DFT code's match a calculation with all the electrons."}, "notes": ["A Bader charge is not an oxidation state: in a salt it's usually smaller, and in an alloy it also counts how the atoms share the space.", "Our own script averages the atoms' charges, and gives any maximum of the density on a bond between two like atoms of a non-metal or metalloid to those atoms.", "Electrons between the atoms, as in an electride, count as an atom's unless the density has a maximum there."], "structure": {"cell": {"a": 7.505, "c": 3.819}, "sites": [["Y", "3f", 0.4098, 0, 0], ["Ni", "2d", "1/3", "2/3", 0.5], ["Pd", "1a", 0, 0, 0], ["In", "3g", 0.7348, 0, 0.5]], "relaxed_in": "r²SCAN", "starting_structure": "a calculated one from the Open Quantum Materials Database"}, "values": {"mean_charges_e": {"Y": 1.61, "Ni": -1.28, "Pd": -1.16, "In": -0.38}, "mean_basin_volumes_Å3": {"Y": 16.1, "Ni": 22.2, "Pd": 22.0, "In": 23.9}}, "ground_state": {"method": "r²SCAN", "program": "our DFT code", "energy_above_hull_meV_per_atom": 26, "magnetic_order": "none"}, "run_times": {"this_property": ["Our DFT code, r²SCAN single point with Bader charges (9 atoms, 637 k-points): 36 s on 4 vCPUs (AMD EPYC)."]}}